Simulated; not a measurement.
{"formula": "TaB2", "space_group": "I4_1/amd", "property": "orbital make-up of the electronic states", "method": {"name": "r²SCAN, with Löwdin's projections of the states", "program": "our DFT code", "known_error": "In our tests on 61 crystals, our DFT code and VASP agreed within 0.05 eV on a centre and 1 point on a share nine times in ten, but another choice of orbitals often changes a share by 10 to 60% of itself, and typically moves a centre by 0.1 eV, or by 0.3 for an early metal's d and 0.7 for a metal's p."}, "notes": ["Our DFT code projects the states on free atoms' orbitals, made orthogonal by Löwdin's method, and our own script averages over energy, so counts and shares are approximate.", "A shell's centre is the mean energy of the middle 80% of its filled states, over all its element's atoms, and its marks are the means around their 10% and 90% points. Its count includes its share of the bonds, so a formally empty shell has one too.", "Energies are from the Fermi level, and states are counted down to −17 eV. A shell may have gaps between its marks, so its centre is a mean and needn't be a level. Weight in a distant band can pull a mark far out, and the centre too.", "Densities of states are of both spins, and are converged to about 5%, except beside narrow peaks and in dips. Those at the Fermi level are averaged over about 0.1 eV, so beside a steep edge they take in its tail.", "The rest of the states lies in shells that aren't named, such as most elements' outer s, or in no orbital, as between the atoms. Most metals' empty p shells aren't projected on, so their neighbours' counts and shares take in part of that weight.", "These states are calculated without spin–orbit coupling, which would split Ta 5d."], "caution": "The crystal's structure or ground state is in some doubt; see the notes after the results.", "structure": {"origin_choice": 2, "cell": {"a": 3.189, "c": 10.739}, "sites": [["Ta", "4a", 0, 0.75, 0.125], ["B", "8e", 0, 0.25, 0.2917]], "relaxed_in": "r²SCAN", "starting_structure": "a calculated one from the Alexandria database"}, "values": {"filled_shells": {"Ta 5d": {"electrons_per_atom": 4.0, "centre_eV": -5.14, "lower_mark_eV": -10.8, "upper_mark_eV": -0.9}, "B 2p": {"electrons_per_atom": 2.5, "centre_eV": -6.75, "lower_mark_eV": -11.5, "upper_mark_eV": -3.4}}, "states_at_the_fermi_level_per_eV_per_atom": 0.3, "mean_states_per_eV_per_atom_in_ranges_from_the_fermi_level": {"−1.5 to 0 eV": 0.2, "−0.3 to 0 eV": 0.28, "0 to 0.3 eV": 0.33, "0 to 1.5 eV": 0.34}, "shares_at_the_fermi_level_percent": {"Ta 5d": 68, "B 2p": 26, "the rest": 6}, "states_at_the_fermi_level_per_eV_per_atom_of_its_element": {"Ta 5d": 0.62, "B 2p": 0.12}}, "ground_state": {"method": "r²SCAN", "program": "our DFT code", "energy_above_hull_meV_per_atom": 75, "magnetic_order": "none"}, "notes_on_the_results": {"notes": ["Within 1.5 eV of the Fermi level the density of states, per eV and atom and averaged over about 0.1 eV, is highest (0.40) at the upper end of that range. Within 1.5 eV of the Fermi level it is lowest (0.12) at the lower end of that range.", "The remaining notes are on the crystal's structure and ground state.", "Another structure of this formula, a measured one (COD 1510838) in space group P6/mmm, lies 11 meV per atom below the crystal."]}, "run_times": {"this_property": ["Our DFT code, r²SCAN single point with density of states (6 atoms, 12×12×12 k-mesh, 21×21×21 k-mesh for the density of states): 9 s on 16 vCPUs (AMD EPYC)."]}}